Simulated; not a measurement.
{"formula": "ThGa", "space_group": "Pnma", "property": "plasma frequency and Fermi velocity", "method": {"name": "r²SCAN", "program": "The DFT code and BoltzTraP2 26.3.1", "known_error": "In our tests on 28 metals, its plasma frequencies missed the measured ones by 13% in the median and were mostly too high, most of all in the magnets Fe and FeSn, at 1.7 and 2.6 times the measured."}, "notes": ["BoltzTraP2 interpolated the bands from 648 irreducible k-points. The sums over the Fermi surface are at 300 K, without spin–orbit coupling. The plasma frequency is Drude's, unscreened. All electrons are taken to have one mean free path λ, which isn't calculated. Correlations that make electrons heavier are left out.", "These are the figures of the magnetic order that is given, and can change much with that order."], "caution": "The crystal's structure or ground state is in some doubt; see the notes after the results.", "structure": {"cell": {"a": 16.468, "b": 4.137, "c": 6.066}, "sites": [["Th", "4c", 0.0359, 0.25, 0.2512], ["Th", "4c", 0.2863, 0.25, 0.5147], ["Ga", "4c", 0.1072, 0.25, 0.7565], ["Ga", "4c", 0.357, 0.25, 0.0069]], "relaxed_in": "r²SCAN", "starting_structure": "a measured one from the Crystallography Open Database"}, "values": {"plasma_frequency_eV": 3.06, "rms_fermi_velocity_1e5_m_per_s": 3.62, "resistivity_times_mean_free_path_1e-16_ohm_m2": 20.5, "lowest_plasma_frequency_eV": 2.13, "highest_plasma_frequency_eV": 4.19, "resistivity_times_mean_free_path_along_best_axis_1e-16_ohm_m2": 11.6, "resistivity_times_mean_free_path_along_worst_axis_1e-16_ohm_m2": 37.8, "spin_polarisation_of_current_percent": 21}, "ground_state": {"method": "r²SCAN", "program": "dft", "energy_above_hull_meV_per_atom": 0, "magnetic_order": "ferromagnetic", "kind_of_order_is_decided_in_this_method": false}, "notes_on_the_results": {"notes": ["The plasma frequency is 4.19 eV along b, 2.46 along c and 2.13 along a, with a root mean square of 3.06.", "The resistivity times λ is 11.6 × 10⁻¹⁶ Ω m² along b, 29.8 along c and 37.8 along a, with a harmonic mean of 20.5.", "The mean plasma frequency is 2.39 eV for the majority spin and 1.92 eV for the minority spin, which add in squares. In these sums the two spins have 0.33 and 0.38 states per eV and atom, with root-mean-square velocities of 4.15 and 3.10 × 10⁵ m/s. With one relaxation time, the current's spin polarisation is 21%, in favour of the majority spin.", "The remaining notes are on the crystal's structure and ground state.", "The magnetic order is undecided, since a rougher run with opposed spins, which are slight within the atomic spheres, ended near or below parallel spins and wasn't followed up. DFT often gives a metal weak moments that the real one lacks, so this one's may not be real."]}, "run_times": {"this_property": ["r²SCAN single point with band energies, 7 runs (16 atoms, 216 k-points, spin-polarised): from 80 s (bands at 52 k-points) to 4.7 min (bands at 648 k-points) on 16 vCPUs (AMD EPYC), summing to 18 min.", "BoltzTraP2, band interpolation and Boltzmann transport, 4 runs (16 atoms): from 5 s (27 bands, 52 irreducible k-points) to 7 s (27 bands, 648 irreducible k-points) on 4 vCPUs, summing to 24 s.", "Together these used 4.9 vCPU-hours."]}}